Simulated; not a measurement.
{"formula": "ErYMgS4", "space_group": "Imma", "property": "band gap", "method": {"name": "HSE06, without phonons or spin–orbit coupling", "program": "our DFT code", "known_error": "In our tests on six semiconductors with 4f electrons in the core, HSE06's gap was narrower than the measured one, mostly an edge of absorption, by 0.35 eV on average and by up to 0.6."}, "notes": ["Real 4f levels can lie within the gap, and absorb light below it.", "The remaining notes are on the crystal's structure and ground state.", "Er is calculated as trivalent, with its 4f electrons held in the core, so their moment and levels are left out. Its PAW file is pslibrary's, regenerated with an added f projector that was set by agreement with VASP."], "structure": {"cell": {"a": 7.832, "b": 7.856, "c": 11.094}, "sites": [["Er", "4c", 0.25, 0.25, 0.25], ["Y", "4a", 0, 0, 0], ["Mg", "4e", 0, 0.25, 0.6252], ["S", "8h", 0, 0.0112, 0.2464], ["S", "8i", 0.2422, 0.25, 0.006]], "relaxed_in": "r²SCAN", "starting_structure": "a calculated one from the Alexandria database"}, "values": {"band_gap_eV": 2.78, "gap_type": "direct", "valence_top_at": "Γ", "conduction_bottom_at": "Γ", "least_direct_gap_eV": 2.78}, "ground_state": {"method": "r²SCAN", "program": "our DFT code", "energy_above_hull_meV_per_atom": 5, "band_gap_eV": 2.28, "magnetic_order_without_4f_moments": "none"}, "run_times": {"this_property": ["Our DFT code, HSE06 single point with band energies (14 atoms, 3×3×3 k-mesh, bands at 4 k-points): 82 s on 16 vCPUs (Intel Xeon)."]}}